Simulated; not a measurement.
{"formula": "Cs2W3O9(TeO3)", "space_group": "P6_3", "property": "the electronic and static permittivities, Born charges and optical vibrations at Γ", "method": {"name": "the dielectric response, starting from the crystal as relaxed in PBE", "program": "our DFT code", "run_in": "PBE", "as_run": ["Our DFT code calculated the response to a field and the vibrations at Γ by perturbation theory in PBE, for the relaxed crystal."], "by_quantity": ["birefringence: PBE, of the electrons alone, at long wavelengths; in size", "refractive index: PBE, of the electrons alone, at long wavelengths"], "in_general": "Perturbation theory gives the electronic permittivity and, except in most magnets, the Born charges. Where it can't take the ground state's functional, another stands in. Harmonic vibrations give the ions' part. Against measurements, r²SCAN's electronic permittivity was typically 5% off (HSE06's 2%), at worst 31% high or 66% low, and the top frequency 3%. Across 120 crystals, r²SCAN's static permittivity was typically 4% off below 20, and 21% above. Our DFT code gives the electrons' response and force constants. A repeat uses VASP. Our own scripts take slopes where runs give only forces or Berry phases, impose symmetry and sum rules, find the modes, and apply Gonze and Lee's formulas."}, "notes": ["Our DFT code calculated the response to a field and the vibrations at Γ by perturbation theory in PBE, for the relaxed crystal."], "values": {"electronic_permittivity": 4.27, "static_permittivity": 22.6, "refractive_index": 2.066, "birefringence": 0.191, "lowest_optical_vibration_at_Γ_in_cm⁻¹": 21, "highest_vibration_at_Γ_without_the_longitudinal_shift_in_cm⁻¹": 932, "highest_vibration_at_Γ_with_the_longitudinal_shift_in_cm⁻¹": 932}, "structure": {"cell": {"a": 7.409, "c": 12.92}, "sites": [["Cs", "2b", "1/3", "2/3", 0], ["Cs", "2b", "1/3", "2/3", 0.3684], ["W", "6c", 0.1466, 0.3376, 0.6715], ["Te", "2a", 0, 0, 0.441], ["O", "6c", 0.0904, 0.5481, 0.6371], ["O", "6c", 0.1212, 0.2466, 0.1779], ["O", "6c", 0.1284, 0.8643, 0.5094], ["O", "6c", 0.1908, 0.3824, 0.8051]], "relaxed_in": "PBE", "starting_structure": "a measured one from the Crystallography Open Database"}, "notes_on_the_results": {"notes": ["Electronic permittivity ε∞, with the ions held: 4.53 in the plane of a and b and 3.75 along c, with a mean of 4.27. Well below the gap and above the vibrations, the mean gives a refractive index of 2.066, and the birefringence is 0.191, with the lower index for a field along c.", "Born charges in e, as means over directions, with their range over an element's sites: Cs +1.43 to +1.49, W +7.39, Te +3.44, O −2.94 to −1.79.", "Static permittivity, with the ions free and the cell held: 28.5 in the plane of a and b and 11.0 along c, with a mean of 22.6. Of the 18.4 that the ions add to the mean, 3.42 comes from the vibration at 171 cm⁻¹ (kinetic energy 58% O and 39% W), 2.51 from that at 88 cm⁻¹ (47% W, 33% Te and 17% O) and 2.35 from that at 213 cm⁻¹ (86% O). The lowest vibration that adds 0.1 or more is at 40 cm⁻¹ (84% Cs and 12% W), and adds 1.39. The polar vibrations' mean frequency, weighted by what each adds and taken over inverse squares, is 89 cm⁻¹.", "Optical vibrations at Γ, without the longitudinal shift, run from 21 to 932 cm⁻¹, and number 105. The lowest one's kinetic energy is 43% Cs, 36% W and 13% O, and the highest one's 99% O. With the field that a long polar wave brings, the highest frequency in any direction is 932 cm⁻¹."]}, "run_times": {"this_calculation": ["Our DFT code, PBE DFPT Γ-point phonons, permittivity and Born charges with their ground state (36 atoms, 48 k-points, 4×4×4 k-mesh for the field's response in a reduced basis): 20 min on 16 vCPUs (AMD EPYC)."]}}